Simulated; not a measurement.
{"formula": "Eu2YbCoC4", "space_group": "C2/m", "property": "plasma frequency and Fermi velocity", "method": {"name": "r²SCAN", "program": "The DFT code and BoltzTraP2 26.3.1", "known_error": "In our tests on 28 metals, its plasma frequencies missed the measured ones by 13% in the median and were mostly too high, most of all in the magnets Fe and FeSn, at 1.7 and 2.6 times the measured."}, "notes": ["BoltzTraP2 interpolated the bands from 238 irreducible k-points. The sums over the Fermi surface are at 300 K, without spin–orbit coupling. The plasma frequency is Drude's, unscreened. All electrons are taken to have one mean free path λ, which isn't calculated. Correlations that make electrons heavier are left out.", "These are the figures of the magnetic order that is given, and can change much with that order.", "The remaining notes are on the crystal's structure and ground state.", "r²SCAN can give a metal moments that are too large, or that the real one lacks, and can choose the wrong order."], "caution": "The crystal's structure or ground state is in some doubt; see the notes after the results.", "structure": {"cell": {"a": 16.503, "b": 3.638, "c": 4.235, "beta": 97.74}, "sites": [["Eu", "4i", 0.1744, 0, 0.7182], ["Yb", "2a", 0, 0, 0], ["Co", "2d", 0, 0.5, 0.5], ["C", "4i", 0.3329, 0, 0.7702], ["C", "4i", 0.4057, 0, 0.6775]], "relaxed_in": "r²SCAN", "starting_structure": "a calculated one from the Open Quantum Materials Database"}, "values": {"plasma_frequency_eV": 1.57, "rms_fermi_velocity_1e5_m_per_s": 1.7, "resistivity_times_mean_free_path_1e-16_ohm_m2": 39.4, "lowest_plasma_frequency_eV": 1.07, "highest_plasma_frequency_eV": 1.91, "resistivity_times_mean_free_path_along_best_axis_1e-16_ohm_m2": 26.2, "resistivity_times_mean_free_path_along_worst_axis_1e-16_ohm_m2": 64.2}, "ground_state": {"method": "r²SCAN", "program": "dft", "energy_above_hull_meV_per_atom": 42, "magnetic_order": "antiferromagnetic", "kind_of_order_is_decided_in_this_method": false}, "notes_on_the_results": {"notes": ["The plasma frequency is 1.91 eV along b, 1.60 at 8° from c and 1.07 at 8° from the normal to the bc plane, with a root mean square of 1.57. On their own k-mesh, these sums have 0.51 states per eV and atom at the Fermi level.", "The resistivity times λ is 26.2 × 10⁻¹⁶ Ω m² along b, 44.6 at 20° from c and 64.2 at 20° from the normal to the bc plane, with a harmonic mean of 39.4.", "The remaining notes are on the crystal's structure and ground state.", "r²SCAN puts Eu's filled 4f levels too high, which narrows the gap of a compound of divalent Eu or closes it, and its volume can be 5% too small. It also binds trivalent Eu too weakly, by about 0.6 eV for each Eu atom beyond its usual error, in our test against measurement. r²SCAN binds trivalent Yb too weakly, by about 0.6 eV for each Yb atom beyond its usual error, and divalent YbCl₂ by 0.4, in our tests against measurement. It also puts Yb's filled 4f levels too high, which narrows the gap of a compound of divalent Yb or closes it. r²SCAN puts the magnetic metals Cr, Fe and Co too low in energy beside many of their compounds, so one that has been made can seem unstable, most of all where that element is among its competing phases.", "The magnetic order is undecided, since the lowest states are too close to rank with confidence.", "In its magnetic order, a distortion shifts atoms by up to 0.01 Å, which is averaged out in the structure that is given.", "Spin–orbit coupling takes the ground state's density of states at the Fermi level from 0.58 to 1.02 per eV per atom. So large a change may come from a sharp peak, and is then unreliable."]}, "run_times": {"this_property": ["r²SCAN single point with band energies, 3 runs (16 atoms, 400 k-points, spin-polarised): from 57 s (bands at 95 k-points) to 3.0 min (bands at 320 k-points) on 16 vCPUs, summing to 6.8 min.", "BoltzTraP2, band interpolation and Boltzmann transport, 2 runs (16 atoms, 42 bands): 10 s (238 irreducible k-points) and 11 s (95 irreducible k-points) on 4 vCPUs (Intel Xeon).", "Together these used 1.8 vCPU-hours."]}}